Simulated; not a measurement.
{"formula": "Cu2MgSiS4", "space_group": "Pmn2_1", "property": "point defect", "of": {"defect": "F on S's site", "site": ["S", "2a", 0, 0.3587, 0.889]}, "method": {"name": "HSE06 supercell at one k-point, with the atoms held where r²SCAN left them after a search in PBEsol, and corrected for its size", "program": "VASP 6.6.1, with our DFT code for the band gap and the permittivities, and pydefect 0.10.1 for the correction", "known_error": "Twenty donors' levels were 0.13 eV from measured ones on average, but the eight deeper than 0.1 eV were 0.3 off and the worst 1.2."}, "notes": ["Only the nearest neighbours are listed, so longer bonds may be left out.", "The remaining notes are on the crystal's structure and ground state.", "r²SCAN puts Cu's and Ag's filled d levels too high, so such a compound's gap is typically 0.6 to 1.1 eV too narrow, and can close."], "caution": "Some of these results are doubtful; see the notes after them.", "structure": {"cell": {"a": 7.543, "b": 6.406, "c": 6.17}, "sites": [["Cu", "4b", 0.2479, 0.1766, 0], ["Mg", "2a", 0, 0.3439, 0.4897], ["Si", "2a", 0, 0.678, 0.9919], ["S", "2a", 0, 0.3587, 0.889], ["S", "2a", 0, 0.6953, 0.3389], ["S", "4b", 0.2284, 0.8379, 0.8691]], "relaxed_in": "r²SCAN", "starting_structure": "a measured one from the Crystallography Open Database"}, "values": {"host_band_gap_eV": 3.06, "stable_charges": [1, -1], "transition_levels": [{"charges": "+1/-1", "above_valence_band_eV": 1.73, "below_conduction_band_eV": 1.34}]}, "ground_state": {"method": "r²SCAN", "program": "our DFT code", "energy_above_hull_meV_per_atom": 2, "magnetic_order": "none"}, "notes_on_the_results": {"notes": ["Charges from +1 to −1 were calculated, in a supercell of 64 atoms whose images lie 11.7 Å apart. There, at one mean-value k-point, away from Γ, VASP relaxed eleven defect structures with PBEsol, and then, with r²SCAN, the best at each charge that the defect held. A relaxation stops, often at its first step in the second functional, once it is predicted to gain under 4 meV more in the first or 8 meV in the second, and that gain is counted. One that runs out of steps may have up to 50 meV left. The size correction (after Kumagai and Oba) uses a static permittivity of 7.8 to 8.3 by axis. Of three sites it is on the one that is lowest at a charge of +1, by 0.09 and 0.10 eV in PBEsol. Its other charges were started only there, and on another site its levels may differ.", "VASP then ran HSE06 on three of the defect's structures and on the perfect cell, with the atoms held. Those are the states that were stable in r²SCAN or might become so, and the hybrid hasn't tested any other charge. The valence-band top is the perfect cell's highest level, moved by r²SCAN's step from its k-point to the true top, and the gap of 3.1 eV is HSE06's by our DFT code.", "As the Fermi level rises through the gap, the defect's charge goes from +1 to −1. (+1/−1) lies 1.73 eV above the valence-band top and 1.34 eV below the conduction-band bottom. It takes more than one electron at once (negative U), and there the charge 0 lies 0.51 eV higher.", "Counting from the valence-band top, the study from r²SCAN's energies, in the same gap, has (+1/−1) at 1.72 eV.", "At a charge of +1, it has 1 Si at 1.72 Å and 1 Mg at 2.09 Å, where S had 1 Si at 2.14 Å, 2 Cu at 2.31 Å and 1 Mg at 2.47 Å (of which 2 Cu are now 3.47 to 3.50 Å away), and lies 0.8 Å off the site. At a charge of −1, it has 1 Mg at 1.84 Å and 2 Cu at 2.22 to 2.36 Å, where S had 1 Si at 2.14 Å, 2 Cu at 2.31 Å and 1 Mg at 2.47 Å (of which 1 Si is now 3.04 Å away), and lies 1.0 Å off the site, and one Cu atom has moved 1.1 Å off its site.", "HSE06 often makes so wide a gap too narrow, by a few tenths of an eV or, in the widest, by over 2 eV, so levels may lie further from one edge or both than is given, and one just inside the true gap may be missed."]}, "run_times": {"this_property": ["Our DFT code, r²SCAN single point (16 atoms, 36 k-points): 9 s on 4 vCPUs (AMD EPYC).", "Our DFT code, HSE06 single point with band energies (16 atoms, 36 k-points, bands at 3 k-points): 84 s on 16 vCPUs (AMD EPYC).", "Our DFT code, r²SCAN single point with band energies (16 atoms, 64 k-points, bands at 4 k-points): 11 s on 4 vCPUs (AMD EPYC).", "Our DFT code, r²SCAN DFPT Γ-point phonons, permittivity and Born charges with their ground state (16 atoms, 54 k-points, further k-points of its own for the field's response): 63 s on 16 vCPUs (AMD EPYC).", "pydefect, finite-size charge corrections, 12 runs: 2 to 4 s each on 4 vCPUs, summing to 31 s.", "Its runs, timed or not, include those on the perfect crystal, and the semilocal search for the defect's structures."]}}